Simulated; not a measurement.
{"formula": "PbCuF5", "space_group": "P-1", "property": "magnetic ground state among collinear orders", "method": {"name": "r²SCAN+U (U = 3 eV on Cu)", "program": "dft", "known_error": "It can choose the wrong order, or give one to a crystal that really has none, and on three antiferromagnets of divalent Cu in our tests, r²SCAN with a U made the strongest coupling 1.3 to 1.9 times the measured one. Its competing phases and elements may have used any of our builds. Put on one zero, their energies agreed within 0.13 meV per atom in nine of ten, but about one magnetic run in fifty ended in another state."}, "notes": ["The moments are spins alone, and a site's is that within a sphere whose radius is about 0.4 of its atom's shortest bond.", "A label such as Cu2 counts that element's sites, in the structure's order.", "The values with spin–orbit coupling rest on a further run, with no atom moved and the spins started along c. All the others leave it out.", "In our tests on five chlorides and bromides, the gap in r²SCAN with a U was up to 1.5 eV too narrow. We have tested no fluoride, whose gap may be several eV too narrow.", "Where Cu is beyond divalent, the gap and the moments can be false: r²SCAN with a U gave both to LaCuO₃, whose films are paramagnetic metals (Wang et al., arXiv:2504.07369, 2025).", "With a U, an order of the d orbitals can distort a crystal far more than it really does."], "caution": "Some of these results are doubtful; see the notes after them.", "structure": {"cell": {"a": 5.566, "b": 5.573, "c": 7.533, "alpha": 70.73, "beta": 70.3, "gamma": 75.13}, "sites": [["Pb", "2i", 0.4416, 0.5531, 0.252], ["Cu", "1a", 0, 0, 0], ["Cu", "1b", 0, 0, 0.5], ["F", "2i", 0.0885, 0.8955, 0.2608], ["F", "2i", 0.1449, 0.3018, 0.3594], ["F", "2i", 0.2204, 0.2438, 0.8976], ["F", "2i", 0.3336, 0.7061, 0.9513], ["F", "2i", 0.3804, 0.7293, 0.5128]], "relaxed_in": "r²SCAN+U (U = 3 eV on Cu)", "starting_structure": "a calculated one from the Alexandria database"}, "values": {"magnetic_order": "antiferromagnetic", "kind_of_order_is_decided_in_this_method": true, "net_moment_μB_per_formula_unit": 0.0, "site_moments_μB": {"Pb": [0.1, -0.1], "Cu2": [0.77, -0.77], "Cu1": [0.76, -0.76]}, "with_spin_orbit": {"sizes_of_spin_moments_μB": {"Cu": 0.76}}, "without_it_on_the_same_k_points": {"sizes_of_spin_moments_μB": {"Cu": 0.76}}, "list_of_orders": [{"order": "the ground state's order (spins opposed in all of the Cu1–Cu2 pairs at 3.76 Å, all of the Cu2–Cu2 pairs at 5.55 Å and none at 5.56 Å)", "energy_meV_per_magnetic_atom": -25}, {"order": "spins opposed in all of the Cu1–Cu2 pairs at 3.76 Å, none of the Cu2–Cu2 pairs at 5.55 Å and all at 5.56 Å", "energy_meV_per_magnetic_atom": -22}, {"order": "parallel spins", "energy_meV_per_magnetic_atom": 0}]}, "ground_state": {"method": "r²SCAN+U", "program": "dft", "energy_above_hull_meV_per_atom": 100}, "notes_on_the_results": {"notes": ["By their coarse meshes of k-points, the list's energies can be several meV off.", "The crystal's relaxation began in space group C2/c with 14 atoms in the primitive cell, and didn't keep that symmetry.", "Spins are opposed in all of the Cu1–Cu2 pairs at 3.77 Å. The spins form alternating (102) layers, 3.3 Å apart. The pairs that F bridges at over 140° are Cu–F–Cu at 3.77 Å (141°), all opposed.", "This is the lowest state found from 13 collinear starts. The list's distances and energies, per Cu, are from rougher runs with fewer k-points, on the structure relaxed from parallel spins. With the two compared states relaxed and with the full k-points, this state lies 27 meV per Cu below parallel spins. The list leaves out further states, from +5.5 up.", "The electrons with a U may settle in several states, and this is the lowest that a search found in this cell. The orbitals with a U have less symmetry than the starting structure, and the atoms were free to follow.", "The ground state's band edges weren't searched for again with spin–orbit coupling, so its gap with that may be too wide."]}}